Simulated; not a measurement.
{"step": "Rh(cod)(Cp)* + H* → Rh(cod)* + CpH*", "covered_by": "H*, 20 in the cell, or 11.2 a nm²", "abbreviations": {"cod": "1,5-cyclooctadiene, C8H12", "CpH": "cyclopentadiene, C5H6", "Cp": "cyclopentadienyl, C5H5"}, "face": "Rh(211)", "about": "Part of a network of reactions for the thermal atomic layer deposition of Rh on itself. The slab was cut from the crystal at rev-vdW-DF2's lattice (a = 3.811 Å), and is 8.4 Å thick, with its lowest 50% of atoms held. It has (111) terraces three atoms wide, between (100) steps. In rev-vdW-DF2's tests of this slab with Cl, CO and an adatom, a finer k-mesh than the energies' moved an energy of adsorption by up to 0.02 eV (1.3%), a wider cell (where the site was the same) by 0.006 eV (0.4%), and more held layers by 0.03 eV (1.7%), where the percentages are of those energies' mean size. The clean slab has no moment in rev-vdW-DF2, but r²SCAN+rVV10 has a magnetic state that is 2 meV an atom lower, which isn't used.", "method": "Plane-wave PAW DFT in our DFT code. rev-vdW-DF2 made the structures and vibrations, from starts that learned potentials proposed, and r²SCAN+rVV10, optB88-vdW and RPBE are single points on those structures. optB88-vdW is close kin to rev-vdW-DF2, so their agreement shows little. RPBE has no dispersion, so it binds large fragments too weakly, to the slab and to each other. A star marks what is adsorbed. Energies are electronic, with no zero-point energy unless they say so. PET-MAD ran with D3 dispersion. The slab is Rh120, with its lowest 60 atoms held, in a cell of 1.78 nm² by 27.5 Å, with a dipole correction. Its k-mesh is 2×2 shifted for structures and 2×2 shifted for energies, which are extrapolated from a Gaussian smearing of 0.2 eV. Each energy had a search for lower electronic states. rev-vdW-DF2's also tested for a magnet, and the other methods have spin only where it found one. In a bond or a structure the slab's atoms are marked (s) and the layer's (l), and z is from the slab's highest atom under the layer alone. Atoms count as bonded within 1.22 times the sum of their covalent radii plus 0.1 Å, and hollows of different stacking aren't told apart. Wavenumbers are with the slab held still, so by the reduced mass the stretch of a bond to one of its atoms is too low, by up to about half where that atom is much the lighter. The layer is held still too, so the stretch of a heavy atom's bond to one of its light atoms can be several times too low. The layer's copies are spectators, and whatever the equation names is added to them. Every structure has that same count, which stay whole on the slab but are arranged anew, and its energy is taken against the layer alone, as its own search arranged it, which needn't be the lowest way. What is added can squeeze the spectators into the rest of a small cell, which can cost more than on a wide face at this coverage. Only a metal atom that is added, bare or in a complex, may bond to spectators, and not if one of its ligands is their like. Any other bond to one counts as another species, and so as another step. Whether such a layer would form, or last at a process's temperature, isn't tested here. Each reactant and product is at its lowest found, in a cell of its own with the whole layer. But Rh(cod)(Cp)* was sought by landing the free molecule, so a lower form may lie behind a barrier. A path may pass through such a form, and the values still count from the given one.", "the_layer_alone_in_rev-vdW-DF2": {"copies_by_their_bonds": {"H to 2 Rh": 10, "H to 3 Rh": 10}}, "search": "The learned potential PET-MAD began 64 scans, tried tops in 192 further arrangements of the spectators, and refined the lowest. DFT tried 2 of its lowest paths, and a lower one may exist. Moves between sites, of the spectators too, are taken to be faster than the step.", "known_errors": ["Against 15 barriers of small molecules on Ru, Rh, Ir and NiAl, derived from measurements (three are those of functionals that match molecular beams, one of them RPBE), the mean absolute error was 0.41 eV (46% of the mean size) in rev-vdW-DF2, 0.50 (55%) in r²SCAN+rVV10, 0.35 (39%) in optB88-vdW and 0.16 (18%) in RPBE. On average rev-vdW-DF2 put the 7 from the gas 0.56 eV (77%) too low, the 5 splittings on the surface 0.29 eV (31%) too low and the 3 recombinations 0.28 eV (22%) too high. In rev-vdW-DF2, 29 differences between them of over 0.2 eV (0.87 on average) were 58% off, and 86% had the right sign. So rev-vdW-DF2 missed our pass mark (0.2 eV and 25%, with differences under 50% off and 85% right in sign). RPBE met it. Trends between faces are barely tested. No measured case had a halogen, a precursor or a large ligand, or was on Mo or a silicide.", "In all 26 whole reactions that were checked against tabulated enthalpies (of metal halides, carbonyls and RuO₄), all four methods put the way from the gaseous precursor to the film too far uphill, by a mean 1.6 to 1.9 eV a molecule (47% to 57% of the mean size). Their spread doesn't show this error, and how it's shared among the steps is unknown.", "That check is of clean faces. Among spectators only two values were checked, water's binding among O on Ru and CO's barrier to burning among O on Rh (with 0.44 of a layer, against the measured 0.5), and the mean absolute error was 0.18 eV (20% of the mean size) in rev-vdW-DF2, 0.33 (37%) in r²SCAN+rVV10, 0.18 (21%) in optB88-vdW and 0.27 (30%) in RPBE. These are too few for a pass.", "A lower arrangement may exist. A fragment that is no step's reactant has seldom had such a start.", "Of 161 random states and tops on covered faces, a search twice as long from another seed found one lower by over 0.1 eV for 29 (18%), by 1.12 eV at most, and only a higher one for 25. It found one for 1 of the 2 that had none.", "In 14 random cases with no spin in the narrower cells, VASP's r²SCAN+rVV10 gave the saddles' heights over their two ends within 0.008 eV of this program's on average (1.0% of their mean size), and 0.04 eV at worst."], "outcome": "The top is a saddle that was converged on DFT's forces, with a negative curvature along its mode. DFT relaxations from its two sides gave the structures before and after it. Those could stop at 0.05 eV/Å, so either may be a shelf and no true minimum. It's the highest point of a path of several stages, not all of which DFT followed.", "top_above_the_reactants_eV": {"covered": {"rev-vdW-DF2": 1.44, "r²SCAN+rVV10": 1.45, "optB88-vdW": 1.71, "RPBE": 2.03, "range": "0.59 eV, 36% of their mean size (0.27 eV without RPBE)"}, "clean": {"rev-vdW-DF2": 0.94, "r²SCAN+rVV10": 0.98, "optB88-vdW": 0.81, "RPBE": 0.65}}, "rates": {"about": "By transition-state theory, at kT/h over the highest in free energy of the top and the two sides, with no tunnelling, diffusion or count of equivalent paths. Where two fragments meet, a constant is per site, and is to be multiplied by both coverages. The adsorbate's atoms vibrate harmonically on a rigid slab, with imaginary modes and those under 50 cm⁻¹ raised to that, which understates the entropy of what is loosely bound. They leave out the layer's own vibrations and the entropy of its arrangements. The products apart have no energy here, so no rise to them is counted.", "°C": [200, 300, 400], "forward": {"rev-vdW-DF2_zero_point_change_to_the_top_eV": -0.12, "rev-vdW-DF2_prefactor_over_the_top_at_300_°C_per_s": "2.2e+12", "log10_rate_constant_per_s": {"rev-vdW-DF2": [-1.8, 0.8, 2.5], "r²SCAN+rVV10": [-1.9, 0.6, 2.4], "optB88-vdW": [-4.7, -1.7, 0.5], "RPBE": [-8.1, -4.5, -2.0], "range": [6.3, 5.3, 4.5], "range_without_RPBE": [2.9, 2.5, 2.0]}}}, "in_rev-vdW-DF2": {"apart": {"Rh(cod)(Cp)*": "Rh to 3 Rh; C to 1 Rh (×4)", "H*": "H to 2 Rh"}, "along_the_path": {"before": {"eV_against_the_top_on_the_structures_mesh": -0.6, "parting_Rh1–C28_Å": 2.18, "forming_C30–H32_Å": 2.46, "bonded": "Rh to 5 Rh; C to 1 Rh (×5); H to 3 Rh"}, "top": {"eV_against_the_top_on_the_structures_mesh": 0.0, "parting_Rh1–C28_Å": 2.15, "forming_C30–H32_Å": 1.46, "bonded": "Rh to 5 Rh; C to 1 Rh (×5); H to 1 Rh"}, "after": {"eV_against_the_top_on_the_structures_mesh": -0.23, "parting_Rh1–C28_Å": 2.16, "forming_C30–H32_Å": 1.14, "bonded": "Rh to 5 Rh; C to 1 Rh (×4); H to 1 Rh"}}, "at_the_top": {"bonds_to_the_slab_Å": {"Rh1–Rh(s)": [2.68, 2.69, 2.79, 2.83, 2.83], "C14–Rh(s)": [2.15], "C22–Rh(s)": [2.22], "C24–Rh(s)": [2.05], "C26–Rh(s)": [2.31], "C30–Rh(s)": [2.27], "H32–Rh(s)": [1.65]}, "own_bonds_Å": {"Rh1–C2": 2.22, "Rh1–C4": 2.22, "C2–C4": 1.4, "C4–C6": 1.52, "C6–C9": 1.54, "Rh1–C12": 2.21, "C9–C12": 1.53, "C12–C14": 1.47, "C14–C16": 1.51, "C2–C19": 1.5, "C16–C19": 1.53, "C22–C24": 1.49, "C24–C26": 1.47, "Rh1–C28": 2.15, "C26–C28": 1.49, "C22–C30": 1.5, "C28–C30": 1.53}, "bader_charge_e": -0.02, "bader_charges_e": {"Rh1": 0.27, "C2": -0.09, "C4": -0.07, "C6": 0.04, "C9": 0.05, "C12": -0.08, "C14": -0.09, "C16": 0.04, "C19": 0.03, "C22": -0.09, "C24": -0.09, "C26": -0.1, "C28": -0.07, "C30": -0.11}, "work_function_eV": {"the_layer_alone": 5.7, "with_it": 4.46}, "wavenumbers_cm-1": "836i 74 79 98 122 127 141 170 179 188 196 216 240 266 277 286 321 323 338 360 381 432 442 512 562 569 626 646 672 722 725 750 760 770 784 815 819 850 854 867 883 897 922 938 947 954 963 971 996 1005 1014 1024 1036 1048 1085 1116 1150 1170 1176 1180 1202 1210 1216 1225 1260 1263 1282 1292 1300 1314 1333 1345 1351 1390 1420 1436 1453 1477 1661 2814 2874 2881 2895 2907 2911 2919 2929 2931 2943 2965 2966 2974 2985 3020 3023 3053", "to_the_nearest_spectators_Å": ["H15–H(l) 2.19", "H18–H(l) 2.34", "H3–H(l) 2.38"], "structure_Å": "Rh1 0.00 0.00 1.04; C2 1.35 -1.51 1.96; H3 2.23 -1.54 1.30; C4 1.31 -0.38 2.79; H5 2.13 0.34 2.67; C6 0.59 -0.39 4.12; H7 0.96 0.44 4.75; H8 0.87 -1.32 4.65; C9 -0.94 -0.29 3.96; H10 -1.26 0.74 4.20; H11 -1.45 -0.93 4.70; C12 -1.46 -0.64 2.56; H13 -2.40 -0.10 2.38; C14 -1.65 -2.06 2.21; H15 -2.68 -2.41 2.39; C16 -0.63 -3.02 2.78; H17 -0.65 -2.91 3.88; H18 -0.96 -4.06 2.60; C19 0.80 -2.88 2.25; H20 0.87 -3.45 1.31; H21 1.50 -3.37 2.95; C22 -0.35 4.13 0.93; H23 0.00 5.16 1.15; C24 -1.68 3.79 1.49; H25 -2.18 4.52 2.15; C26 -1.66 2.37 1.86; H27 -2.37 2.03 2.62; C28 -0.24 1.93 1.95; H29 0.07 1.74 2.98; C30 0.61 3.05 1.34; H31 1.42 3.39 1.99; H32 1.33 2.04 0.56; Rh(s) -0.18 1.29 -1.48; Rh(s) 0.32 -1.31 -1.41; Rh(s) 2.18 0.45 -0.72; Rh(s) -2.32 0.99 0.12; Rh(s) -1.76 -1.80 0.08; Rh(s) -0.75 4.02 -1.25; Rh(s) -3.01 3.58 -0.05; Rh(s) 1.65 3.09 -0.68; H(l) -3.61 -2.09 0.44; H(l) -0.44 -5.62 0.93; H(l) 3.40 -3.43 0.45"}}, "notes": ["Some of the clean face's values are from a cell of another width."], "doubts": ["Some of these results are doubtful; see the notes after them."], "notes_on_the_results": {"doubts": ["Rh(cod)(Cp)* has a ring that lies on the surface, and holds its Rh by only one carbon, so it's well on the way to splitting.", "Rh(cod)(Cp)* on the clean face has a ring that lies on the slab, and holds its Rh by only one carbon, so it's well on the way to splitting.", "Past the top the new bond has formed, but the products are still joined. DFT didn't follow the rest of the way, so the barrier may be too low.", "On the clean face, the new bond has already formed in the minimum before the top. DFT didn't follow the way there, so the barrier may be too low."]}, "run_times": ["a search for a fragment's layers with the learned potential PET-MAD (162 atoms): 3,652 s on 16 vCPUs (AMD EPYC).", "anneals by molecular dynamics, and relaxations with a learned potential, and not DFT (140 atoms): 106 s on one shared H100.", "relaxations with a learned potential, and not DFT (140 atoms): 1 s on one shared H100.", "rev-vdW-DF2 relaxation of a slab in our DFT code, 4 runs (140 atoms): 114 to 231 s each on 16 vCPUs (AMD EPYC).", "rev-vdW-DF2 single point on a slab in our DFT code, with a search for lower electronic states, 4 runs (140 to 172 atoms): 77 to 1,601 s each on 16 vCPUs (AMD EPYC, Intel Xeon).", "a search for a fragment's poses with the learned potential PET-MAD (151 atoms): 1,930 s on 16 vCPUs (Intel Xeon).", "a search for a step's saddles with the learned potential PET-MAD, 2 runs (152 to 172 atoms): 4,755 to 9,916 s each on 16 vCPUs (AMD EPYC, Intel Xeon).", "a search for a fragment's poses among spectators with the learned potential PET-MAD (171 atoms): 2,215 s on 16 vCPUs (AMD EPYC).", "rev-vdW-DF2 search for a saddle and its ends in our DFT code, with the learned potential PET-MAD choosing the steps (172 atoms): 4,519 s on 16 vCPUs (Intel Xeon).", "r²SCAN+rVV10 single point on a slab in our DFT code, with a search for lower electronic states, 2 runs (140 to 172 atoms): 224 to 339 s each on 16 vCPUs (AMD EPYC).", "optB88-vdW single point on a slab in our DFT code, with a search for lower electronic states, 2 runs (140 to 172 atoms): 86 to 149 s each on 16 vCPUs (AMD EPYC).", "RPBE single point on a slab in our DFT code, with a search for lower electronic states, 2 runs (140 to 172 atoms): 63 to 260 s each on 16 vCPUs (AMD EPYC, Intel Xeon).", "rev-vdW-DF2 force constants of an adsorbate by finite differences in our DFT code, 6 runs (172 atoms): 2,154 to 4,150 s each on 16 vCPUs (AMD EPYC, Intel Xeon)."]}